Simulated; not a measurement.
{"formula": "VN", "space_group": "Fm-3m", "property": "sound speeds, the Debye temperature, and rough estimates of the thermal conductivity", "method": {"name": "Christoffel's equation for sound, starting from the crystal as relaxed in revPBE+D3", "program": "dft", "run_in": "revPBE+D3", "by_quantity": ["Debye temperature, longitudinal speed of sound, transverse speed of sound: revPBE+D3, from the elastic constants"], "in_general": "The elastic constants, from strained cells in the ground state's own method, give the speeds and the Debye temperature. Cahill's model gives the conductivity of a glass, and Slack's formula a rough one for the crystal, with no scattering calculated and the anharmonicity guessed from Poisson's ratio. In our test on 51 measured crystals, with r²SCAN's elastic constants, Slack's was typically off by a factor of 2.6, either way. The ground state's own program gives the stresses. Our own scripts fit the elastic constants to them, and apply the published formulas."}, "values": {"longitudinal_sound_speed_of_a_polycrystal_in_km/s": 9.47, "shear_sound_speed_of_a_polycrystal_in_km/s": 5.21, "Debye_mean_of_the_sound_speeds_in_km/s": 5.73, "highest_sound_speed_in_any_direction_in_km/s": 10.52, "lowest_sound_speed_in_any_direction_in_km/s": 4.45, "acoustic_impedance_of_a_polycrystal_in_MRayl": 61.1, "Debye_temperature_from_the_elastic_constants_in_K": 840, "least_lattice_thermal_conductivity_at_300_K_by_Cahill's_model_in_W/(m_K)": 1.73, "lattice_thermal_conductivity_at_300_K_by_Slack's_formula_in_W/(m_K)": null}, "structure": {"cell": {"a": 4.059}, "sites": [["V", "4a", 0, 0, 0], ["N", "4b", 0.5, 0.5, 0.5]], "relaxed_in": "revPBE+D3", "starting_structure": "a measured one from the Crystallography Open Database"}, "notes_on_the_results": {"notes": ["Sound, from the elastic constants by the DFT code's revPBE+D3: in a polycrystal 9.47 km/s lengthwise and 5.21 in shear, from a bulk modulus of 345 GPa, a shear modulus of 175 GPa and a density of 6.45 g/cm³. Its acoustic impedance is 61.1 MRayl.", "The three waves' speeds in km/s are 10.52, 4.45 and 4.45 along a. Over all directions they range from 4.45 to 10.52.", "Debye temperature: 840 K, from a mean speed of 5.73 km/s, which is over the single crystal's directions and weights the slowest waves most.", "Cahill's model gives 1.73 W/(m K) at 300 K for the conductivity that its lattice would have as a glass, which is roughly the least that it could have.", "In revPBE+D3 it is a metal, whose electrons carry and scatter heat, so Slack's estimate is left out."]}, "run_times": {"this_calculation": ["revPBE+D3 relaxation in a fixed cell for the elastic constants, 2 runs (2 atoms, 28×28×28 k-mesh, 1 step): 3 to 4 s each on 16 vCPUs (Intel Xeon)."]}}